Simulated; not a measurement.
{"formula": "Ti4AlAsN2", "space_group": "P-6m2", "property": "plasma frequency and Fermi velocity", "method": {"name": "r²SCAN", "program": "The DFT code and BoltzTraP2 26.3.1", "known_error": "In our tests on 28 metals, its plasma frequencies missed the measured ones by 13% in the median and were mostly too high, most of all in the magnets Fe and FeSn, at 1.7 and 2.6 times the measured."}, "notes": ["BoltzTraP2 interpolated the bands from 455 irreducible k-points. The sums over the Fermi surface are at 300 K, without spin–orbit coupling. The plasma frequency is Drude's, unscreened. All electrons are taken to have one mean free path λ, which isn't calculated. Correlations that make electrons heavier are left out."], "values": {"plasma_frequency_eV": 2.9, "rms_fermi_velocity_1e5_m_per_s": 2.99, "resistivity_times_mean_free_path_1e-16_ohm_m2": 19.9, "lowest_plasma_frequency_eV": 2.6, "highest_plasma_frequency_eV": 3.04, "resistivity_times_mean_free_path_along_best_axis_1e-16_ohm_m2": 17.9, "resistivity_times_mean_free_path_along_worst_axis_1e-16_ohm_m2": 25.6}, "structure": {"cell": {"a": 3.085, "c": 12.613}, "sites": [["Ti", "2g", 0, 0, 0.3534], ["Ti", "2h", "1/3", "2/3", 0.1755], ["Al", "1a", 0, 0, 0], ["As", "1d", "1/3", "2/3", 0.5], ["N", "2i", "2/3", "1/3", 0.2629]], "relaxed_in": "r²SCAN", "starting_structure": "a calculated one from the Open Quantum Materials Database"}, "ground_state": {"method": "r²SCAN", "program": "dft", "energy_above_hull_meV_per_atom": 77, "magnetic_order": "none"}, "notes_on_the_results": {"notes": ["The plasma frequency is 3.04 eV in the ab plane and 2.60 along c, with a root mean square of 2.90. On their own k-mesh, these sums have 0.47 states per eV and atom at the Fermi level.", "The resistivity times λ is 17.9 × 10⁻¹⁶ Ω m² in the ab plane and 25.6 along c, with a harmonic mean of 19.9."]}, "run_times": {"this_property": ["r²SCAN single point with band energies, 2 runs (8 atoms, 676 k-points): 17 s (bands at 192 k-points) and 20 s (bands at 81 k-points) on 4 vCPUs.", "r²SCAN single point with band energies, 3 runs (8 atoms, 676 k-points): from 11 s to 13 s (both of those: bands at 320 k-points) on 16 vCPUs (AMD EPYC), summing to 36 s.", "BoltzTraP2, band interpolation and Boltzmann transport, 3 runs (8 atoms): from 4 s (7 bands, 81 irreducible k-points) to 6 s (8 bands, 455 irreducible k-points) on 4 vCPUs (AMD EPYC), summing to 14 s.", "Together these used 13 vCPU-minutes."]}}